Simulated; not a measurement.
{"formula": "PdCu6Sn", "space_group": "P-6m2", "property": "optical response and colour of a metal", "method": {"name": "r²SCAN", "program": "dft", "known_error": "In our tests on 21 metals, its reflectance near 633 nm missed the measured one by 4 percentage points in the median, but by 19 to 28 in copper, TiN and AuAl₂, and in an earlier test by 38 in VN."}, "notes": ["The spectrum is that of independent particles, without local fields or spin–orbit coupling. The free electrons' damping isn't calculated, but taken as 0.1 eV. The transitions between bands are smeared by 0.1 eV, and their lifetimes, which would smooth peaks and dips, are left out.", "A reflectance is a flat surface's at normal incidence, and the colour is that of its mirror reflection in daylight. They and ε are means over polarisations. The film is free-standing and has that mean ε, and the sunlight is AM1.5G. The sphere is far smaller than the wavelength, and a value for a range is a mean over photon energy.", "r²SCAN puts the filled d bands of Cu too high, so any transitions from them begin too low, in a true metal by some tenths of an eV.", "The lowest plasmon is taken as the first energy at which ε₁ rises through zero with an ε₂ under 2, or under 5 if that zero is sharp. The strongest peak of energy loss can lie far higher. Over 8 eV ε₁ often grazes zero, so the plasmon can be many eV wide, and another zero could have counted. Its energy hasn't been tested against measurement."], "structure": {"cell": {"a": 5.315, "c": 4.29}, "sites": [["Pd", "1a", 0, 0, 0], ["Cu", "3j", 0.5088, 0.4912, 0], ["Cu", "3k", 0.8294, 0.1706, 0.5], ["Sn", "1d", "1/3", "2/3", 0.5]], "relaxed_in": "r²SCAN", "starting_structure": "a calculated one from the Alexandria database"}, "values": {"unscreened_plasma_energy_of_free_electrons_eV": 5.87, "least_unscreened_plasma_energy_over_polarisations_eV": 5.52, "polarisation_of_plasmon_and_onset": "along c", "lowest_plasmon_eV": 12.11, "interband_onset_eV": null, "reflectance_percent": {"450 nm": 61, "550 nm": 71, "633 nm": 74, "650 nm": 74}, "permittivity_at_633_nm": {"ε1": -18, "ε2": 18}, "interband_ε2": {"0.5 eV": 96, "0.75 eV": 45, "1 eV": 47, "1.25 eV": 43, "1.5 eV": 32, "2 eV": 16, "3 eV": 8.9, "5 eV": 6.4}, "plasmonic_quality_−ε1/ε2_at_633_nm": 0.99, "colour_CIELAB": {"L*": 87, "a*": 0, "b*": 8, "C*": 9}, "sunlight_absorbed_by_an_opaque_piece_percent": 27, "daylight_through_a_10_nm_film_percent": 27, "width_of_hyperbolic_range_eV": 0.0, "absorption_of_a_small_sphere_in_water_um2_per_um3": {"400 to 700 nm": 19, "700 to 1350 nm": 3.0}, "mean_interband_ε2_from_800_to_2500_nm": 47}, "ground_state": {"method": "r²SCAN", "program": "dft", "energy_above_hull_meV_per_atom": 96, "magnetic_order": "none"}, "notes_on_the_results": {"notes": ["The free electrons' plasma energy is 5.87 eV (5.5 across c and 6.5 along c). The plasmon is given for light polarised along c, where the crystal conducts best. That polarisation's ε₁ first rises through zero at 4.85 eV, but with an ε₂ of 5.5 that is too damped to count as a plasmon. The lowest zero that is sharp, or has little loss, is the plasmon at 12.11 eV.", "For light polarised along c, the ε₂ of the transitions between bands is already over 1 at 0.3 eV, the lowest energy that is looked at, so no onset is given. A clear window, in which it stays under 1 just above the plasmon, is looked for only where the plasmon lies under 5 eV.", "At 633 nm, depending on the polarisation, it reflects 74% across c and 76% along c, a contrast of 3 points by the unrounded values.", "The absorption of a small sphere of it in water has no strong, clear peak between 0.5 and 5 eV, but rises to 69 μm² per μm³ by 5 eV. The sphere's plasmon needs ε₁ near −3.5 and a small ε₂.", "From 4.86 eV to 4.97 eV, ε₁ is negative for one polarisation and positive for another. But to count as hyperbolic it has to be larger in size than ε₂ in both, and no such range is 0.05 eV wide. Within that stretch it comes nearest at 4.92 eV, where ε is −0.85 + 6.5i across c and 0.08 + 5.8i along c."]}, "run_times": {"this_property": ["r²SCAN single point with independent-particle optics (8 atoms, 640 k-points, 114 bands, k·p interpolation between the k-points): 55 s on 4 vCPUs (AMD EPYC)."]}}